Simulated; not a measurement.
{"formula": "Ti2NbPd", "space_group": "P4/mmm", "property": "relaxed structure and formation energy", "method": {"name": "r²SCAN", "program": "dft", "known_error": "On alloys and other crystals with few anions or none in our tests, it missed measured formation enthalpies by 0.05 eV per atom and volumes by 1.5% on average. Its competing phases and elements may have used one too. Put on one zero, their energies agreed within 0.13 meV per atom in nine of ten, but about one magnetic run in fifty ended in another state."}, "notes": ["A learned potential took the relaxation's first steps, and DFT finished it. No distortion of lower symmetry was looked for, except any that an order of spins or orbitals brings, so the crystal may be unstable against one.", "The hull is built from a list of measured and predicted phases of these elements, in the same method. Most of those were relaxed by a learned potential and then loosely by DFT, which in a few left the potential's cell as it was.", "In our tests the cohesive energies of 22 transition metals missed by 0.4 eV per atom on average, and a compound carries its elements' errors in proportion.", "The states at the Fermi level are averaged over about 0.1 eV.", "The formation energy is relative to ω-Ti (lower in r²SCAN than its usual form), bcc Nb and fcc Pd (ferromagnetic in r²SCAN, unlike the real metal; the moments lower that metal by about 10 meV per Pd atom).", "Our list of phases has no other structure of this formula, so none was compared."], "values": {"formation_energy_eV_per_atom": -0.324, "energy_above_hull_meV_per_atom": 16, "cohesive_energy_eV_per_atom": 5.3, "band_gap_eV": 0.0, "states_at_fermi_level_per_eV_per_atom": 0.78, "unenhanced_sommerfeld_coefficient_mJ_per_K2_per_mol_of_atoms": 1.83, "density_g_per_cm3": 7.47, "volume_Å3_per_atom": 16.39, "magnetic_order": "none", "dimensions_of_bonding": 3, "is_polar": false, "nearest_neighbours_Å": {"Ti–Pd": 2.77, "Ti–Nb": 2.78}, "neighbours": {"Ti": "4 Pd at 2.77 Å, 4 Nb at 2.78 Å and 6 Ti (4 at 3.19, 1 at 3.20 and 1 at 3.24 Å)", "Nb": "8 Ti at 2.78 Å, 4 Nb at 3.19 Å and 2 Pd at 3.22 Å", "Pd": "8 Ti at 2.77 Å, 4 Pd at 3.19 Å and 2 Nb at 3.22 Å"}, "lowest_mixture_of_other_formulas": [{"formula": "Ti2Pd", "space_group": "I4/mmm", "share_of_atoms": 0.75, "formation_energy_eV_per_atom": -0.453, "structure_is_from": "the Materials Project"}, {"formula": "Nb", "share_of_atoms": 0.25}], "energy_above_that_mixture_meV_per_atom": 16}, "structure": {"cell": {"a": 3.19, "c": 6.442}, "sites": [["Ti", "2g", 0, 0, 0.2513], ["Nb", "1c", 0.5, 0.5, 0], ["Pd", "1d", 0.5, 0.5, 0.5]], "relaxed_in": "r²SCAN", "before_relaxation": {"source": "a calculated one from the Alexandria database", "space_group": "P4/mmm", "cell": {"a": 3.208, "c": 6.454}, "sites": [["Ti", "2g", 0, 0, 0.2496], ["Nb", "1c", 0.5, 0.5, 0], ["Pd", "1d", 0.5, 0.5, 0.5]]}}, "notes_on_the_results": {"notes": ["The relaxed crystal is itself among the listed phases, one from Alexandria.", "No lower state came from starting with parallel or opposed spins."]}, "run_times": {"relaxation_and_ground_state": ["The learned potential PET-MAD, first guess at the structure, which DFT may not use (4 atoms): 8 s on 4 vCPUs (Intel Xeon).", "r²SCAN single point, 17 runs: from 3 s (4 atoms, 128 k-points, spin-polarised) to 20 s (8 atoms, 256 k-points, spin-polarised, light settings) on 4 vCPUs, summing to 2.7 min.", "r²SCAN relaxation, 2 runs (4 atoms): 9 s (576 k-points, 5 steps) and 22 s (3,150 k-points, 7 steps) on 4 vCPUs.", "r²SCAN single point with band energies (4 atoms, 648 k-points, bands at 288 k-points): 7 s on 4 vCPUs (Intel Xeon 6975P-C).", "Together these used 14 vCPU-minutes."]}}